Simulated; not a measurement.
{"formula": "KSmPdO3", "space_group": "C2/m", "property": "phonon spectrum", "method": {"name": "harmonic phonons by finite displacements in r²SCAN", "program": "Our DFT code for the forces and phonopy 4.13 for the interpolation, with our own scripts for the force constants and sums", "known_error": "In our tests of r²SCAN on insulators without moments, the highest optical frequency at Γ, without any longitudinal shift, was typically 1.3% from the measured one (91 crystals) and the entropy at 298 K 1.2% (62), with nine in ten within about 6 and 4%, but one soft polar mode was 30% too low."}, "notes": ["The force constants are from frozen waves at 6 distinct wavevectors, on a superlattice that is at least 7 Å across.", "The LO–TO splitting is from Born charges and ε∞ found by perturbation theory in our DFT code with r²SCAN.", "The optical frequencies at Γ are without the shift of the longitudinal modes.", "On a superlattice under 10 Å across the displacements may be off by 5% or more, since it has few of the long waves on which they rest.", "The sums over the modes are given whether or not the crystal survives to each temperature, and leave out anharmonicity and thermal expansion.", "The sums also lack the part of the 4f electrons that are held in the core.", "An instability between the calculated wavevectors could be missed, as could a weak one to a uniform strain.", "The Debye temperature is that of a Debye spectrum with the same mean frequency, and can lie far from the usual one, which rests on the sound waves.", "The dispersion's lines are in the reciprocal axes of the conventional cell, and run from Γ up to the wave that doubles the primitive cell. A point with * is interpolated, which is least sure for the lowest branches, and can make a real mode imaginary. At ζ = 0 the longitudinal modes have their shift for that direction. On a superlattice under 10 Å across, a low mode with * can be off by half or more, as one was in our test of HfVGe.", "Wavevectors q are in the reciprocal axes of the conventional cell.", "Our tests of these vibrations against measurement had no crystal with a partly filled 4f shell in the core.", "The remaining notes are on the crystal's structure and ground state.", "Sm is calculated as trivalent, with its 4f electrons held in the core, so their moment and levels are left out. Its PAW file is pslibrary's, regenerated with an added f projector that was set by agreement with VASP.", "Sm's empty 4f level may really lie below the conduction band, and narrow the gap."], "caution": "The crystal's structure or ground state is in some doubt; see the notes after the results.", "structure": {"cell": {"a": 13.119, "b": 3.922, "c": 7.361, "beta": 104.68}, "sites": [["K", "4i", 0.1433, 0, 0.0642], ["Sm", "4i", 0.1496, 0, 0.5774], ["Pd", "4i", 0.4933, 0, 0.7252], ["O", "4i", 0.0063, 0, 0.309], ["O", "4i", 0.3305, 0, 0.6325], ["O", "4i", 0.3474, 0, 0.2239]], "relaxed_in": "r²SCAN", "starting_structure": "a measured one from the Crystallography Open Database"}, "values": {"has_imaginary_modes": false, "highest_frequency_cm-1": 748, "optical_frequencies_at_gamma_cm-1": [82, 95, 97, 105, 106, 114, 125, 130, 134, 139, 149, 175, 182, 183, 191, 219, 260, 264, 284, 305, 318, 326, 331, 358, 362, 370, 392, 483, 502, 548, 564, 666, 674], "highest_longitudinal_frequency_at_gamma_cm-1": 748, "frequencies_at_zone_boundary_cm-1": {"q = (0, 0, 1/2)": [34, 38, 62, 71, 87, 98, 103, 111, 120, 122, 122, 141, 145, 152, 177, 185, 187, 192, 236, 264, 284, 286, 308, 309, 327, 341, 356, 359, 393, 398, 497, 501, 550, 563, 666, 674], "q = (1/2, 1/2, 0)": [45, 80, 99, 110, 114, 122, 125, 130, 139, 142, 151, 153, 155, 174, 189, 198, 202, 206, 223, 232, 266, 284, 287, 288, 324, 327, 351, 359, 419, 425, 499, 512, 549, 551, 728, 737], "q = (1, 0, 0)": [57, 63, 73, 74, 93, 95, 108, 108, 124, 129, 131, 140, 149, 150, 164, 166, 174, 181, 216, 236, 260, 301, 307, 321, 329, 351, 355, 357, 367, 394, 513, 533, 584, 607, 666, 674], "q = (1/2, 1/2, 1/2)": [58, 88, 98, 110, 116, 122, 131, 131, 136, 144, 148, 148, 154, 168, 192, 196, 201, 208, 230, 232, 264, 280, 293, 298, 320, 332, 346, 361, 416, 418, 503, 510, 549, 549, 729, 735], "q = (1, 0, 1/2)": [68, 72, 74, 75, 88, 94, 114, 120, 122, 123, 139, 143, 145, 148, 159, 165, 176, 182, 238, 251, 274, 301, 303, 309, 328, 353, 357, 358, 367, 385, 527, 533, 574, 583, 666, 674]}, "dispersion_cm-1": {"(ζ, 0, 0)": {"ζ = 0": [0, 0, 0, 82, 95, 97, 105, 106, 114, 125, 130, 134, 139, 149, 177, 182, 191, 200, 219, 262, 264, 284, 305, 326, 326, 340, 358, 362, 381, 392, 502, 537, 564, 631, 666, 674], "ζ = 1/2*": [29, 42, 78, 83, 87, 95, 100, 111, 114, 122, 129, 135, 141, 152, 172, 177, 187, 193, 215, 247, 261, 296, 305, 326, 327, 339, 357, 365, 370, 397, 504, 537, 572, 622, 666, 674], "ζ = 1": [57, 63, 73, 74, 93, 95, 108, 108, 124, 129, 131, 140, 149, 150, 164, 166, 174, 181, 216, 236, 260, 301, 307, 321, 329, 351, 355, 357, 367, 394, 513, 533, 584, 607, 666, 674]}, "(0, ζ, 0)": {"ζ = 0": [0, 0, 0, 82, 95, 97, 105, 106, 114, 130, 134, 139, 149, 168, 175, 182, 183, 191, 219, 260, 264, 294, 305, 318, 331, 355, 358, 362, 370, 392, 483, 502, 548, 564, 666, 748], "ζ = 1/2*": [46, 80, 96, 106, 122, 124, 129, 133, 138, 142, 145, 151, 153, 172, 192, 192, 196, 212, 232, 235, 264, 269, 285, 301, 320, 330, 351, 358, 420, 423, 498, 511, 549, 552, 728, 737], "ζ = 1": [57, 63, 73, 74, 93, 95, 108, 108, 124, 129, 131, 140, 149, 150, 164, 166, 174, 181, 216, 236, 260, 301, 307, 321, 329, 351, 355, 357, 367, 394, 513, 533, 584, 607, 666, 674]}, "(0, 0, ζ)": {"ζ = 0": [0, 0, 0, 82, 95, 97, 105, 106, 114, 125, 130, 134, 149, 153, 182, 182, 191, 192, 219, 264, 279, 284, 305, 318, 326, 345, 358, 362, 392, 398, 496, 502, 548, 564, 666, 674], "ζ = 1/4*": [23, 25, 41, 77, 95, 96, 104, 106, 117, 124, 126, 140, 148, 152, 178, 185, 189, 195, 227, 264, 282, 284, 306, 315, 326, 343, 357, 361, 392, 398, 496, 502, 549, 564, 666, 674], "ζ = 1/2": [34, 38, 62, 71, 87, 98, 103, 111, 120, 122, 122, 141, 145, 152, 177, 185, 187, 192, 236, 264, 284, 286, 308, 309, 327, 341, 356, 359, 393, 398, 497, 501, 550, 563, 666, 674]}}, "density_of_states": {"bin_width_cm-1": 40, "percent_of_modes": [0, 4, 14, 18, 11, 8, 5, 6, 11, 4, 2, 0, 5, 4, 2, 0, 1, 2, 3]}, "mean_frequency_cm-1": 271, "mean_frequency_by_element_cm-1": {"K": 139, "Sm": 132, "Pd": 197, "O": 386}, "debye_temperature_of_the_mean_frequency_K": 520, "widest_gap_cm-1": 58, "branch_groups": [{"branches": 30, "range_cm-1": [0, 425], "kinetic_energy_percent": {"O": 41, "K": 20, "Sm": 20, "Pd": 19}}, {"branches": 4, "range_cm-1": [483, 630], "kinetic_energy_percent": {"O": 93}}, {"branches": 2, "range_cm-1": [666, 748], "kinetic_energy_percent": {"O": 93}}], "zero_point_energy_meV_per_atom": 50.4, "vibrational_free_energy_meV_per_atom": {"50 K": 50, "100 K": 48, "200 K": 34, "298 K": 12, "600 K": -95, "1000 K": -295}, "vibrational_entropy_J_per_K_mol_atoms": {"50 K": 2.1, "100 K": 7.5, "200 K": 17.8, "298 K": 25.7, "600 K": 41.5, "1000 K": 53.9}, "isochoric_heat_capacity_J_per_K_mol_atoms": {"50 K": 4.7, "100 K": 11.2, "200 K": 18.1, "298 K": 21.1, "600 K": 23.8, "1000 K": 24.5}, "isochoric_specific_heat_at_298_K_J_per_g_K": 0.368, "mean_on_site_force_constant_N_per_m": {"K": 47, "Sm": 199, "Pd": 343, "O": 165}, "rms_displacement_along_one_axis_at_298_K_Å": {"K": 0.111, "Sm": 0.077, "Pd": 0.068, "O": 0.092}, "rms_displacement_along_one_axis_at_0_K_Å": {"K": 0.058, "Sm": 0.033, "Pd": 0.033, "O": 0.059}, "rms_displacement_by_axis_at_298_K_Å": {"K": {"a": 0.101, "b": 0.125, "c": 0.106}, "Sm": {"a": 0.062, "b": 0.072, "c": 0.092}, "Pd": {"a": 0.062, "b": 0.056, "c": 0.084}, "O": {"a": 0.083, "b": 0.081, "c": 0.109}}}, "ground_state": {"method": "r²SCAN", "program": "our DFT code", "energy_above_hull_meV_per_atom": 0, "magnetic_order_without_4f_moments": "none"}, "notes_on_the_results": {"notes": ["The zone's boundary is listed only where a wave doubles the cell. The softest mode there has 57% of its kinetic energy on Sm, 29% on Pd and 13% on O, and moves the atoms mostly along b. Sm moves furthest.", "The remaining notes are on the crystal's structure and ground state.", "In our tests on compounds of Rh, Ir, Pd, Pt or Au with oxygen or a halogen, so narrow a gap in r²SCAN was typically 45 to 65% narrower than HSE06's, which may itself be too wide."]}, "run_times": {"this_property": ["Our DFT code, r²SCAN single point, 97 runs: from 11 s (12 atoms, 288 k-points) to 62 s (24 atoms, 144 k-points) on 16 vCPUs (AMD EPYC), summing to 58 min.", "Our DFT code, r²SCAN DFPT permittivity and Born charges with their ground state (12 atoms, 128 k-points, 864-point k-mesh for the field's response in a reduced basis, 1,008-point k-mesh for the sum of the electric susceptibility): 7.2 min on 16 vCPUs (AMD EPYC).", "phonopy, phonon spectrum and thermal properties from given force constants (12 atoms): 5 s on 4 vCPUs (AMD EPYC).", "phonopy, phonon density of states from given force constants (12 atoms): 3 s on 4 vCPUs (AMD EPYC).", "phonopy, phonon dispersion from given force constants (12 atoms): 2 s on 4 vCPUs (AMD EPYC).", "Together these used 17 vCPU-hours."]}}